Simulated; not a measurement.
{"formula": "Ni3ZnGa3", "space_group": "Ia-3d", "property": "a calculation that gave no result", "of": {"calculation": "the Boltzmann equation for a metal", "settings": {"spin-orbit": false, "functional": "PBEsol"}}, "method": {"name": "An attempt at harmonic phonons and their coupling to the electrons by linear response in PBEsol, without spin–orbit coupling, and then at the Boltzmann equation", "program": "dft"}, "structure": {"cell": {"a": 11.322}, "sites": [["Ni", "48g", 0.125, 0.3669, 0.8831], ["Zn", "16a", 0, 0, 0], ["Ga", "48f", 0.0112, 0, 0.25]], "relaxed_in": "r²SCAN", "starting_structure": "a calculated one from the Materials Project"}, "ground_state": {"method": "r²SCAN", "program": "dft", "energy_above_hull_meV_per_atom": 0, "magnetic_order": "none"}, "notes_on_the_results": {"notes": ["No value is given. The calculation needed more memory than a run is given here. For the linear response, the crystal was first relaxed again in PBEsol, where its volume is 0.7% smaller. It's in PBEsol since the DFT code's linear response in r²SCAN could have outlasted the time that we give a run."]}, "run_times": {"this_calculation": ["PBEsol single point (56 atoms, 3×3×3 k-mesh): 20 s on 4 vCPUs (Intel Xeon).", "PBEsol single point (56 atoms, 5×5×5 k-mesh): 22 s on 16 vCPUs (Intel Xeon).", "PBEsol relaxation (56 atoms, 4×4×4 k-mesh, 6 steps): 26 s on 16 vCPUs (Intel Xeon).", "PBEsol DFPT electron–phonon coupling with its ground state, Boltzmann resistivity and Eliashberg equations, out of memory (56 atoms, 54 k-points, 2-point q-mesh): 1.8 h on 60 vCPUs (Intel Xeon).", "Together these used 109 vCPU-hours."]}}